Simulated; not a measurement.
{"formula": "BaMnP2O7", "space_group": "P-1", "property": "phonon spectrum", "method": {"name": "harmonic phonons by finite displacements in r²SCAN+U", "program": "Our DFT code for the forces and phonopy 4.13 for the interpolation, with our own scripts for the force constants and sums", "known_error": "In our tests of r²SCAN, 11 of 136 crystals with a measured structure had an imaginary mode, and in 7 crystals whose lowest mode was at 20i to 73i cm⁻¹, VASP's lay within 9 cm⁻¹ of it."}, "notes": ["The force constants are from frozen waves at 8 distinct wavevectors, on a superlattice that is at least 10 Å across.", "The LO–TO splitting is from Born charges and ε∞ found by perturbation theory in our DFT code with PBEsol+U, on the crystal as relaxed in PBEsol+U, with a U of 3.9 eV on Mn, so the longitudinal modes and the highest frequency are less sure than the rest.", "The optical frequencies at Γ are without the shift of the longitudinal modes.", "The zone's boundary is listed only where a wave doubles the cell.", "A negative frequency is an imaginary one.", "Wavevectors q are in the reciprocal axes of the conventional cell.", "The remaining notes are on the crystal's structure and ground state.", "In our tests on oxides of divalent Mn or Ni, the gap in r²SCAN with a U was mostly too narrow, by up to 1.8 eV.", "r²SCAN+U can choose the wrong magnetic order, or give one to a crystal that really has none."], "caution": "Some of these results are doubtful; see the notes after them.", "values": {"has_imaginary_modes": true, "most_imaginary_frequency_cm-1": -17, "most_imaginary_at": "q = (1/2, 1/2, 0)", "highest_frequency_cm-1": 1251, "optical_frequencies_at_gamma_cm-1": [56, 69, 81, 96, 97, 102, 120, 122, 128, 137, 143, 147, 152, 157, 162, 169, 170, 185, 191, 191, 200, 221, 234, 262, 264, 287, 291, 331, 336, 346, 349, 355, 366, 453, 456, 484, 488, 496, 500, 519, 528, 552, 559, 560, 573, 604, 608, 741, 752, 908, 908, 963, 973, 997, 1016, 1039, 1040, 1058, 1069, 1131, 1132, 1201, 1204], "highest_longitudinal_frequency_at_gamma_cm-1": 1251, "frequencies_at_zone_boundary_cm-1": {"q = (1/2, 1/2, 0)": [-17, 56, 75, 83, 85, 88, 107, 110, 116, 119, 130, 131, 141, 143, 164, 166, 171, 178, 183, 186, 196, 196, 210, 226, 238, 251, 260, 269, 280, 287, 331, 333, 339, 351, 366, 374, 462, 463, 480, 490, 495, 502, 525, 530, 549, 555, 570, 570, 600, 602, 743, 748, 896, 899, 965, 974, 994, 1017, 1053, 1056, 1098, 1123, 1128, 1136, 1200, 1214], "q = (0, 1/2, 0)": [-14, 32, 59, 62, 68, 86, 94, 96, 102, 113, 118, 120, 140, 148, 148, 157, 158, 171, 175, 182, 183, 195, 198, 223, 232, 240, 259, 264, 290, 291, 333, 340, 343, 345, 353, 359, 450, 458, 488, 492, 497, 501, 524, 526, 558, 559, 561, 570, 604, 610, 750, 752, 903, 912, 973, 977, 1010, 1012, 1036, 1044, 1060, 1068, 1132, 1147, 1201, 1250], "q = (0, 1/2, 1/2)": [27, 52, 55, 77, 85, 90, 92, 100, 107, 111, 118, 122, 128, 141, 150, 155, 159, 161, 166, 183, 189, 194, 202, 224, 227, 237, 264, 271, 286, 291, 326, 329, 337, 350, 354, 355, 454, 454, 486, 492, 496, 510, 524, 527, 556, 562, 569, 594, 601, 609, 742, 751, 917, 918, 974, 977, 1007, 1010, 1035, 1044, 1062, 1066, 1135, 1175, 1192, 1221], "q = (0, 0, 1/2)": [36, 50, 61, 67, 82, 85, 91, 100, 113, 113, 122, 124, 134, 140, 145, 156, 159, 162, 169, 176, 184, 190, 197, 198, 219, 238, 262, 271, 286, 289, 332, 336, 340, 348, 354, 365, 454, 457, 483, 489, 502, 507, 520, 530, 556, 559, 573, 602, 608, 611, 741, 752, 909, 935, 974, 995, 997, 1016, 1038, 1040, 1063, 1065, 1139, 1143, 1207, 1215], "q = (1/2, 1/2, 1/2)": [44, 70, 70, 82, 88, 93, 97, 112, 117, 122, 131, 136, 140, 141, 155, 163, 171, 171, 179, 182, 187, 196, 211, 225, 236, 253, 263, 275, 286, 292, 325, 328, 341, 346, 370, 377, 456, 458, 485, 487, 493, 500, 534, 538, 552, 565, 567, 568, 599, 601, 744, 745, 897, 902, 967, 977, 995, 1016, 1055, 1061, 1104, 1119, 1131, 1136, 1196, 1202], "q = (1/2, 0, 0)": [62, 65, 71, 75, 83, 87, 92, 100, 108, 113, 122, 129, 145, 148, 163, 170, 172, 176, 182, 186, 196, 203, 206, 211, 242, 247, 263, 265, 283, 284, 332, 335, 341, 349, 369, 372, 463, 470, 480, 489, 498, 499, 529, 529, 548, 551, 569, 578, 600, 601, 745, 745, 898, 898, 971, 972, 1007, 1007, 1044, 1060, 1110, 1122, 1125, 1141, 1193, 1206], "q = (1/2, 0, 1/2)": [64, 65, 79, 80, 82, 90, 98, 108, 111, 118, 124, 126, 138, 140, 158, 159, 169, 174, 184, 193, 194, 198, 207, 208, 238, 250, 264, 273, 282, 288, 327, 335, 344, 347, 372, 376, 456, 460, 484, 485, 497, 498, 530, 542, 549, 563, 572, 574, 599, 600, 742, 745, 900, 903, 972, 977, 1007, 1007, 1046, 1067, 1104, 1125, 1127, 1136, 1192, 1199]}, "dispersion_cm-1": {"(ζ, 0, 0)": {"ζ = 0": [0, 0, 0, 56, 71, 81, 97, 102, 108, 120, 122, 128, 138, 143, 148, 152, 157, 166, 169, 173, 186, 191, 200, 200, 221, 240, 262, 264, 291, 329, 331, 339, 346, 350, 356, 366, 453, 456, 484, 488, 496, 500, 519, 528, 554, 560, 572, 573, 604, 608, 741, 752, 908, 909, 969, 973, 1002, 1016, 1041, 1041, 1069, 1123, 1132, 1141, 1204, 1211], "ζ = 1/4*": [36, 41, 64, 74, 81, 88, 96, 103, 107, 111, 127, 132, 135, 146, 155, 160, 164, 171, 177, 181, 187, 197, 204, 205, 233, 237, 258, 262, 287, 313, 331, 339, 344, 351, 358, 371, 458, 464, 482, 489, 497, 499, 524, 528, 551, 556, 570, 576, 602, 605, 741, 750, 903, 903, 970, 973, 1001, 1018, 1039, 1051, 1090, 1122, 1128, 1144, 1198, 1208], "ζ = 1/2": [62, 65, 71, 75, 83, 87, 92, 100, 108, 113, 122, 129, 145, 148, 163, 170, 172, 176, 182, 186, 196, 203, 206, 211, 242, 247, 263, 265, 283, 284, 332, 335, 341, 349, 369, 372, 463, 470, 480, 489, 498, 499, 529, 529, 548, 551, 569, 578, 600, 601, 745, 745, 898, 898, 971, 972, 1007, 1007, 1044, 1060, 1110, 1122, 1125, 1141, 1193, 1206]}, "(0, ζ, 0)": {"ζ = 0": [0, 0, 0, 56, 74, 81, 96, 97, 102, 122, 128, 129, 139, 143, 148, 152, 157, 169, 169, 170, 190, 191, 200, 221, 227, 235, 264, 265, 291, 291, 331, 336, 346, 351, 355, 366, 453, 456, 484, 496, 496, 500, 519, 531, 555, 559, 560, 573, 606, 608, 751, 752, 908, 909, 973, 974, 1004, 1016, 1041, 1042, 1058, 1069, 1132, 1141, 1204, 1247], "ζ = 1/4*": [22, 25, 37, 56, 72, 79, 92, 97, 109, 115, 117, 125, 141, 147, 150, 153, 159, 168, 173, 178, 188, 193, 197, 223, 229, 237, 261, 266, 290, 292, 332, 338, 345, 347, 354, 363, 451, 457, 486, 494, 498, 500, 521, 529, 556, 560, 560, 572, 605, 609, 750, 752, 905, 911, 973, 976, 1006, 1015, 1038, 1043, 1059, 1068, 1132, 1144, 1203, 1248], "ζ = 1/2": [-14, 32, 59, 62, 68, 86, 94, 96, 102, 113, 118, 120, 140, 148, 148, 157, 158, 171, 175, 182, 183, 195, 198, 223, 232, 240, 259, 264, 290, 291, 333, 340, 343, 345, 353, 359, 450, 458, 488, 492, 497, 501, 524, 526, 558, 559, 561, 570, 604, 610, 750, 752, 903, 912, 973, 977, 1010, 1012, 1036, 1044, 1060, 1068, 1132, 1147, 1201, 1250]}, "(0, 0, ζ)": {"ζ = 0": [0, 0, 0, 56, 70, 81, 96, 97, 102, 120, 122, 128, 143, 147, 151, 152, 157, 169, 169, 180, 189, 191, 196, 200, 221, 240, 264, 265, 288, 291, 331, 336, 346, 349, 355, 366, 454, 456, 484, 488, 496, 504, 519, 529, 556, 560, 573, 604, 605, 608, 741, 752, 908, 935, 973, 992, 997, 1016, 1039, 1041, 1058, 1069, 1132, 1145, 1204, 1220], "ζ = 1/4*": [23, 31, 56, 60, 74, 85, 89, 95, 103, 117, 122, 126, 139, 146, 150, 155, 157, 168, 171, 174, 187, 189, 196, 199, 220, 239, 262, 269, 287, 290, 332, 334, 346, 347, 353, 366, 453, 457, 484, 488, 500, 505, 519, 530, 556, 560, 573, 603, 608, 608, 741, 752, 908, 935, 973, 993, 997, 1016, 1039, 1040, 1060, 1067, 1134, 1145, 1205, 1218], "ζ = 1/2": [36, 50, 61, 67, 82, 85, 91, 100, 113, 113, 122, 124, 134, 140, 145, 156, 159, 162, 169, 176, 184, 190, 197, 198, 219, 238, 262, 271, 286, 289, 332, 336, 340, 348, 354, 365, 454, 457, 483, 489, 502, 507, 520, 530, 556, 559, 573, 602, 608, 611, 741, 752, 909, 935, 974, 995, 997, 1016, 1038, 1040, 1063, 1065, 1139, 1143, 1207, 1215]}}, "density_of_states": {"bin_width_cm-1": 100, "percent_of_modes": [11, 23, 12, 9, 8, 11, 3, 3, 1, 6, 7, 5, 2], "percent_imaginary": 0.2}, "mean_frequency_cm-1": null, "zero_point_energy_meV_per_atom": null, "vibrational_entropy_J_per_K_mol_atoms": null, "isochoric_heat_capacity_J_per_K_mol_atoms": null}, "structure": {"cell": {"a": 5.475, "b": 7.21, "c": 7.609, "alpha": 102.42, "beta": 90.58, "gamma": 93.63}, "sites": [["Ba", "2i", 0.2224, 0.2712, 0.4342], ["Mn", "2i", 0.2057, 0.1224, 0.8971], ["P", "2i", 0.2856, 0.6766, 0.9025], ["P", "2i", 0.2871, 0.7681, 0.2929], ["O", "2i", 0.0656, 0.8899, 0.3059], ["O", "2i", 0.0944, 0.8268, 0.9013], ["O", "2i", 0.2274, 0.4945, 0.7692], ["O", "2i", 0.2667, 0.6245, 0.0988], ["O", "2i", 0.2797, 0.6483, 0.4333], ["O", "2i", 0.4577, 0.2304, 0.1074], ["O", "2i", 0.4742, 0.1089, 0.698]], "relaxed_in": "r²SCAN+U (U = 1.7 eV on Mn)", "starting_structure": "a calculated one from the Materials Project"}, "ground_state": {"method": "r²SCAN+U", "program": "our DFT code", "energy_above_hull_meV_per_atom": 0, "magnetic_order": "antiferromagnetic"}, "notes_on_the_results": {"notes": ["There are imaginary modes at 2 of the 8 wavevectors that were calculated. The lowest calculated mode is 17i cm⁻¹ at q = (1/2, 1/2, 0). It has 35% of its kinetic energy on O, 34% on Mn, 17% on Ba and 13% on P. O moves furthest. So the crystal would probably distort at 0 K, unless zero-point motion prevents it. Heat can make such a structure stable, which harmonic phonons can't show. The interpolation between the waves goes down to 37i cm⁻¹, which may be its own error.", "The sums over the modes don't count as values, since they need every mode to be real. With every imaginary mode, which is 0.2% of all, taken as a real one of the same size, the sums over the zone give a mean frequency of 462 cm⁻¹, a zero-point energy of 85.9 meV per atom, and at 298 K an entropy of 19.3 and a heat capacity of 16.8 J/(K·mol of atoms). The lowest gap in the spectrum runs from 378 to 450 cm⁻¹.", "The forces are those of its calculated antiferromagnetic order at 0 K.", "The dispersion's lines are in the reciprocal axes of the conventional cell, and run from Γ up to the wave that doubles the primitive cell. A point with * is interpolated, which is least sure for the lowest branches, and can make a real mode imaginary. At ζ = 0 the longitudinal modes have their shift for that direction. Here the interpolation may well make the lowest modes too soft."]}, "run_times": {"this_property": ["Our DFT code, r²SCAN+U single point, 298 runs (spin-polarised): from 22 s (44 atoms, 24 k-points) to 86 s (88 atoms, 12 k-points) on 16 vCPUs (AMD EPYC), summing to 3.9 h.", "Our DFT code, PBEsol+U single point, 2 runs (44 atoms, spin-polarised): 15 s (3×3×3 k-mesh) and 39 s (64 k-points) on 16 vCPUs (AMD EPYC).", "Our DFT code, PBEsol+U relaxation (44 atoms, 3×3×3 k-mesh, spin-polarised, 7 steps): 49 s on 16 vCPUs (AMD EPYC).", "Our DFT code, PBEsol+U single point with band energies, 2 runs (44 atoms, 64 k-points, spin-polarised): 65 s (bands at 22 k-points) and 1.8 min (bands at 106 k-points) on 16 vCPUs (AMD EPYC).", "Our DFT code, PBEsol+U DFPT permittivity and Born charges with their ground state (44 atoms, 3×3×3 k-mesh, spin-polarised): 10 min on 16 vCPUs (AMD EPYC).", "phonopy, phonon spectrum and thermal properties from given force constants (22 atoms): 11 s on 4 vCPUs (AMD EPYC).", "phonopy, phonon density of states from given force constants (22 atoms): 5 s on 4 vCPUs (AMD EPYC).", "phonopy, phonon dispersion from given force constants (22 atoms): 2 s on 4 vCPUs (AMD EPYC).", "Together these used 67 vCPU-hours."]}}